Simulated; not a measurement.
{"formula": "BaTcO4", "space_group": "I4_1/a", "property": "electric field gradients and quadrupole couplings", "method": {"name": "r²SCAN", "program": "dft", "known_error": "In our tests on 74 crystals, none a known magnet or with a U, 83 quadrupole couplings lay typically 10% from the measured ones, but small ones can be far off, and in four salts with nearly degenerate d orbitals Fe's Mössbauer splittings were mostly 1.6 to 3 times too large."}, "notes": ["The gradients are for atoms at rest. Vzz is the tensor's principal value of largest size. A coupling is the size of eQVzz/h, for the isotope's tabulated quadrupole moment Q (Stone, IAEA, INDC(NDS)-0833, 2021).", "The gradients are those of the magnetic state, whose order, uneven filling of the orbitals or slight distortion can give a site a gradient or an asymmetry that the structure's symmetry forbids. Where it makes a site's atoms differ, the largest is given. An NQR line leaves out the hyperfine field of that order, which would split it.", "The remaining notes are on the crystal's structure and ground state.", "r²SCAN can choose the wrong magnetic order, or give one to a crystal that really has none."], "caution": "Some of these results are doubtful; see the notes after them.", "values": {"sites": {"Ba": {"Vzz_1e21_V_per_m2": -3.23, "asymmetry": 0.0, "isotope": "137Ba", "quadrupole_coupling_size_MHz": 18.4, "highest_NQR_line_MHz": 9.2}, "Tc": {"Vzz_1e21_V_per_m2": -7.9, "asymmetry": 0.0, "isotope": "99Tc", "quadrupole_coupling_size_MHz": 24.7, "highest_NQR_line_MHz": 4.11}, "O": {"Vzz_1e21_V_per_m2": 5.44, "asymmetry": 0.97, "Vzz_axis": "towards a neighbouring Tc", "isotope": "17O", "quadrupole_coupling_size_MHz": 3.37, "highest_NQR_line_MHz": 0.896}}}, "structure": {"origin_choice": 2, "cell": {"a": 5.623, "c": 12.737}, "sites": [["Ba", "4a", 0, 0.25, 0.125], ["Tc", "4b", 0, 0.25, 0.625], ["O", "16f", 0.1167, 0.0076, 0.6968]], "relaxed_in": "r²SCAN", "starting_structure": "a calculated one from the Open Quantum Materials Database"}, "ground_state": {"method": "r²SCAN", "program": "dft", "energy_above_hull_meV_per_atom": 0, "magnetic_order": "antiferromagnetic"}, "notes_on_the_results": {"notes": ["By Löwdin's projections, O's p orbital along the axis of Vzz holds 1.48 electrons, and the two across it 1.67 each on average. These counts move charge from anions to cations, so they compare only between sites with like neighbours, and to about 0.03 electron. In our tests an imbalance of under 0.2 electron followed the gradient poorly.", "Where the asymmetry is near 1, Vzz's sign and axis say little.", "The remaining notes are on the crystal's structure and ground state.", "Without a U, the gap in r²SCAN of a compound with moments on an open d shell can be several times too narrow."]}, "run_times": {"this_property": ["r²SCAN single point with electric field gradients (12 atoms, 200 k-points, spin-polarised): 70 s on 4 vCPUs (Intel Xeon).", "r²SCAN single point (12 atoms, 200 k-points, spin-polarised): 85 s on 4 vCPUs (Intel Xeon).", "Together these used 10 vCPU-minutes."]}}